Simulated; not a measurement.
{"material": "amorphous SiO₂/largely crystalline HfO₂ with an oxide layer of 75% Te and 25% Zr", "family": "dipole layers between amorphous silica and largely crystalline hafnia", "design": {"dopant": "Te", "codopant": "Zr", "share": 25}, "added_cations_1e14_per_cm2": {"Te": 5.44, "Zr": 1.81}, "method": "Learned potentials made this structure. NEP89 quenched the two films, and PET-MAD relaxed them, and then, with every mass set to 25 u, melted the middle of the stack at 5000 K, held it at 3200 K for 4.5 ps, cooled it to 1400 K in 9 ps and then to 100 K, and relaxed it. r²SCAN at 500 eV (PAW, Γ point, dipole correction) then relaxed it for up to 12 steps, towards 0.12 eV/Å. Atoms tagged 0 stayed where the potentials put them, and those tagged 2 moved as one body. The undoped stacks' and crystalline oxides' values were calculated beforehand in the DFT code, with the same PAW files. A threshold shift is the vacuum step of a blank, which is the same stack with a layer of HfO₂, less this stack's.", "check_against_measurements": "This method missed its check: for six elements, differences between mean shifts were 0.32 V off, where 0.25 was allowed and predicting no change gives 0.44. That supports a large change's direction, and not its size. The other quantities are unchecked. No measured shift was compared for Te. No measured shift was compared for Zr.", "limits": "There is no silicon channel, gate metal or fixed charge, and the layer was put at the interface by hand. The potentials have no explicit long-range electrostatics. PET-MAD's energies favour large dipoles more than r²SCAN's do, so it probably exaggerates differences between layers. The slab's free faces can set its gap. The melt's height is fixed by an assumed volume for each oxide, which the added thickness mostly repeats.", "note": "This is one small glass. Its step scatters from glass to glass by 0.6 to 1.2 V, depending on the layer, so only the mean of many is a prediction. A state's shares are as the DFT code divides it among the atoms, and another division would give other shares.", "zero_of_the_shifts": "The blank only adds HfO₂ to HfO₂, which should shift nothing, yet its vacuum step lies 0.26 ± 0.05 V from that of the stack with no layer, for an unknown cause. So the zero of these shifts is unsure by about that much, and those from the blank were mostly more negative than the measured ones.", "threshold_shift_of_all_cells_V": {"mean": -0.697, "standard_error": 0.067, "cells": 126, "mean_from_the_stack_with_no_layer": -0.439}, "r2SCAN": {"vacuum_step_hafnia_less_silica_eV": 0.503, "slab_gap_eV": 2.456, "highest_filled_state_shares": {"Si": 0.0, "O": 0.95, "Hf": 0.05, "Te": 0.0, "Zr": 0.0}, "lowest_empty_state_shares": {"Si": 0.07, "O": 0.51, "Hf": 0.0, "Te": 0.41, "Zr": 0.02}, "threshold_shift_V": -1.921, "largest_force_left_eV_per_angstrom": 0.112, "dopants": {"Te": {"effective_coordination_number": 3.31, "oxygen_bond_angstrom": 1.919, "share_of_its_oxygens_on_Si": 0.26, "share_of_its_oxygens_on_Hf": 0.53}, "Zr": {"effective_coordination_number": 5.11, "oxygen_bond_angstrom": 2.067, "share_of_its_oxygens_on_Si": 0.36, "share_of_its_oxygens_on_Hf": 0.36}}, "Si_O_Si_bridges": 42, "oxygens_on_one_Si": 12, "O_O_bonds": 0}, "structure_from_the_learned_potentials": {"cell_angstrom": [10.5, 10.5, 30.0], "elements": "Si O O Si Si Si Si O O Si Si O Si O O O O O O Si O O Si O O O O Si O Si O Si O O O O O O Si O O O Si O Si O Si Si O Si O Si Si O O Si O O O O O O O Si O Si O O O O O O O O O Hf Hf Hf O O O Hf O Hf O Hf O Hf Hf Hf O O O Hf O O Hf Hf O O Hf Hf O O O Hf O O Hf O O Hf O O O O O Hf Hf O O Hf O O Hf O O Hf Hf O O O O O O O O O O O Hf O O O O O Te Te Te O O O Zr O O O O O Te Zr Te Te O O O O O O", "tags": "000110000011010101110110011001011111011101001111100011011110010010101010121212222212222122112112112121211122111211212122112212222111211211211122111111111111111111111111", "positions_angstrom": [[0.76, 0.581, 5.997], [4.452, 4.374, 8.163], [8.65, 3.185, 6.886], [5.268, 3.472, 11.8], [10.125, 5.179, 10.383], [4.683, 7.5, 6.697], [5.706, 1.906, 6.09], [0.191, 9.733, 6.704], [2.17, 0.05, 5.345], [8.631, 1.666, 6.297], [6.461, 7.434, 10.58], [4.83, 7.653, 10.43], [9.533, 9.768, 7.847], [0.344, 4.654, 14.189], [4.379, 6.017, 6.084], [0.387, 3.823, 11.086], [1.183, 1.844, 6.923], [1.4, 0.922, 10.819], [0.225, 6.638, 9.941], [2.376, 1.828, 13.923], [5.341, 3.475, 5.825], [5.681, 10.454, 9.743], [7.579, 5.299, 12.146], [3.704, 10.429, 7.6], [3.813, 7.754, 8.053], [5.508, 1.896, 11.599], [2.185, 8.309, 10.107], [9.352, 4.511, 7.49], [2.787, 3.875, 6.186], [1.71, 4.585, 15.097], [4.206, 8.718, 5.706], [9.275, 4.22, 14.372], [10.397, 9.452, 9.213], [8.077, 5.075, 13.672], [8.939, 5.569, 11.358], [9.104, 0.124, 13.949], [7.197, 1.58, 5.547], [6.568, 10.198, 12.38], [3.353, 4.322, 9.346], [6.584, 6.565, 11.967], [8.646, 0.603, 7.54], [4.117, 3.9, 10.704], [1.56, 3.396, 7.134], [2.054, 3.38, 8.679], [3.443, 7.394, 9.589], [2.352, 3.085, 14.903], [0.537, 8.274, 10.241], [2.994, 1.118, 11.11], [10.409, 8.737, 11.64], [7.62, 7.162, 7.845], [9.89, 1.242, 5.304], [4.726, 0.668, 8.63], [5.5, 0.291, 11.38], [3.65, 1.456, 9.646], [8.622, 8.436, 7.842], [9.9, 1.451, 14.398], [7.0, 6.638, 9.254], [3.904, 10.372, 11.671], [6.758, 4.067, 11.499], [9.582, 4.357, 9.086], [0.354, 4.46, 6.855], [9.216, 1.129, 11.262], [4.675, 0.869, 5.37], [4.265, 4.461, 6.539], [8.795, 9.169, 16.255], [3.661, 10.243, 5.975], [2.889, 5.852, 9.632], [8.454, 5.859, 7.261], [2.889, 5.554, 14.472], [5.608, 1.663, 7.707], [0.897, 1.198, 13.775], [6.298, 7.531, 6.958], [4.907, 5.037, 21.077], [6.601, 1.548, 24.694], [2.251, 6.959, 18.549], [5.163, 1.547, 23.168], [9.36, 0.05, 20.429], [10.419, 5.042, 23.164], [6.275, 10.296, 22.881], [9.046, 5.041, 24.632], [3.75, 6.802, 22.688], [10.413, 1.546, 23.165], [7.977, 2.404, 18.596], [5.161, 8.548, 23.173], [3.748, 10.3, 22.685], [7.748, 10.295, 24.266], [9.008, 3.287, 22.68], [8.55, 5.99, 19.908], [7.751, 6.794, 24.266], [7.752, 3.292, 24.264], [7.769, 4.404, 20.668], [2.718, 1.493, 19.943], [3.79, 8.552, 24.646], [5.317, 5.05, 17.904], [9.59, 7.428, 18.312], [9.001, 6.797, 22.681], [3.589, 6.546, 20.613], [0.639, 7.876, 19.55], [1.349, 8.547, 24.693], [4.389, 6.376, 16.551], [2.498, 6.797, 24.27], [7.0, 2.64, 20.285], [6.284, 3.295, 22.872], [9.73, 4.816, 18.293], [7.202, 6.972, 15.803], [3.879, 3.356, 20.394], [1.035, 3.294, 22.873], [6.607, 5.043, 24.693], [3.24, 9.94, 20.626], [4.911, 8.664, 21.073], [3.442, 4.302, 18.496], [2.5, 3.294, 24.267], [7.276, 5.672, 18.203], [4.173, 9.582, 18.863], [1.028, 6.796, 22.88], [10.109, 8.767, 20.985], [1.026, 10.298, 22.879], [9.523, 2.855, 17.588], [2.496, 10.298, 24.27], [9.042, 8.546, 24.636], [10.115, 0.789, 18.514], [3.84, 8.032, 17.516], [3.791, 1.547, 24.642], [3.757, 3.293, 22.684], [8.828, 6.167, 16.893], [6.276, 6.797, 22.882], [1.355, 5.044, 24.693], [10.412, 8.547, 23.166], [5.168, 5.044, 23.169], [5.374, 4.179, 16.005], [10.031, 1.725, 15.976], [2.34, 8.174, 20.899], [8.998, 10.297, 22.679], [10.215, 1.561, 21.107], [7.38, 0.211, 20.093], [6.602, 8.546, 24.696], [4.536, 8.775, 15.504], [1.496, 9.861, 19.369], [1.349, 1.55, 24.694], [0.884, 2.936, 18.578], [1.432, 4.939, 18.675], [4.833, 6.892, 18.992], [3.795, 5.045, 24.638], [9.042, 1.541, 24.639], [5.183, 1.785, 21.05], [9.161, 2.735, 13.741], [10.462, 2.04, 10.233], [1.54, 1.061, 18.388], [2.935, 9.272, 14.684], [8.909, 4.247, 15.97], [7.555, 8.607, 10.684], [10.078, 6.905, 15.477], [6.284, 9.021, 19.593], [1.41, 4.885, 16.63], [6.234, 8.874, 17.48], [2.38, 4.909, 20.587], [2.924, 2.114, 12.421], [3.277, 0.657, 14.7], [9.956, 8.652, 14.774], [8.561, 9.69, 12.035], [6.93, 8.818, 15.697], [4.836, 5.407, 14.676], [2.18, 8.958, 16.388], [4.846, 3.949, 13.289], [8.539, 8.237, 13.586], [5.58, 3.379, 19.134], [7.503, 7.683, 20.167], [0.135, 6.053, 20.255]]}, "structure_after_r2SCAN": {"cell_angstrom": [10.5, 10.5, 30.0], "elements": "Si O O Si Si Si Si O O Si Si O Si O O O O O O Si O O Si O O O O Si O Si O Si O O O O O O Si O O O Si O Si O Si Si O Si O Si Si O O Si O O O O O O O Si O Si O O O O O O O O O Hf Hf Hf O O O Hf O Hf O Hf O Hf Hf Hf O O O Hf O O Hf Hf O O Hf Hf O O O Hf O O Hf O O Hf O O O O O Hf Hf O O Hf O O Hf O O Hf Hf O O O O O O O O O O O Hf O O O O O Te Te Te O O O Zr O O O O O Te Zr Te Te O O O O O O", "tags": "000110000011010101110110011001011111011101001111100011011110010010101010121212222212222122112112112121211122111211212122112212222111211211211122111111111111111111111111", "positions_angstrom": [[0.76, 0.581, 5.997], [4.452, 4.374, 8.163], [8.65, 3.185, 6.886], [5.184, 3.46, 11.809], [10.093, 5.163, 10.406], [4.683, 7.5, 6.697], [5.706, 1.906, 6.09], [0.191, 9.733, 6.704], [2.17, 0.05, 5.345], [8.631, 1.666, 6.297], [6.422, 7.451, 10.543], [4.789, 7.668, 10.418], [9.533, 9.768, 7.847], [0.16, 4.603, 14.112], [4.379, 6.017, 6.084], [0.361, 3.807, 11.084], [1.183, 1.844, 6.923], [1.365, 0.906, 10.743], [0.19, 6.63, 9.981], [2.21, 1.803, 13.871], [5.341, 3.475, 5.825], [5.666, 10.458, 9.74], [7.482, 5.298, 12.105], [3.704, 10.429, 7.6], [3.813, 7.754, 8.053], [5.445, 1.883, 11.613], [2.151, 8.303, 10.074], [9.352, 4.511, 7.49], [2.787, 3.875, 6.186], [1.513, 4.539, 15.042], [4.206, 8.718, 5.706], [9.098, 4.166, 14.312], [10.382, 9.452, 9.211], [7.927, 5.062, 13.632], [8.863, 5.519, 11.331], [8.963, 0.087, 13.878], [7.197, 1.58, 5.547], [6.505, 10.153, 12.358], [3.336, 4.322, 9.337], [6.536, 6.592, 11.921], [8.646, 0.603, 7.54], [4.038, 3.869, 10.701], [1.56, 3.396, 7.134], [2.054, 3.38, 8.679], [3.413, 7.393, 9.577], [2.184, 3.047, 14.862], [0.509, 8.27, 10.249], [2.953, 1.108, 11.079], [10.394, 8.756, 11.639], [7.62, 7.162, 7.845], [9.89, 1.242, 5.304], [4.726, 0.668, 8.63], [5.445, 0.282, 11.378], [3.634, 1.452, 9.623], [8.622, 8.436, 7.842], [9.736, 1.428, 14.304], [6.971, 6.629, 9.234], [3.849, 10.352, 11.63], [6.644, 4.088, 11.443], [9.582, 4.357, 9.086], [0.354, 4.46, 6.855], [9.179, 1.121, 11.216], [4.675, 0.869, 5.37], [4.265, 4.461, 6.539], [8.53, 9.128, 16.157], [3.661, 10.243, 5.975], [2.869, 5.853, 9.607], [8.454, 5.859, 7.261], [2.684, 5.498, 14.389], [5.608, 1.663, 7.707], [0.722, 1.221, 13.637], [6.298, 7.531, 6.958], [4.655, 4.942, 20.947], [6.36, 1.448, 24.578], [1.988, 6.87, 18.451], [4.922, 1.446, 23.052], [9.102, -0.049, 20.353], [10.177, 4.942, 23.048], [6.034, 10.195, 22.765], [8.805, 4.94, 24.516], [3.508, 6.702, 22.573], [10.172, 1.446, 23.049], [7.666, 2.306, 18.399], [4.92, 8.448, 23.058], [3.506, 10.2, 22.57], [7.507, 10.195, 24.15], [8.766, 3.186, 22.565], [8.29, 5.915, 19.868], [7.51, 6.694, 24.15], [7.511, 3.191, 24.148], [7.531, 4.274, 20.504], [2.43, 1.389, 19.856], [3.549, 8.452, 24.53], [5.048, 4.972, 17.855], [9.328, 7.324, 18.211], [8.76, 6.696, 22.566], [3.322, 6.436, 20.523], [0.384, 7.799, 19.445], [1.108, 8.447, 24.577], [4.119, 6.31, 16.464], [2.257, 6.696, 24.155], [6.732, 2.504, 20.126], [6.043, 3.194, 22.757], [9.446, 4.709, 18.226], [6.94, 6.936, 15.719], [3.615, 3.247, 20.308], [0.794, 3.194, 22.757], [6.366, 4.942, 24.578], [2.962, 9.841, 20.54], [4.653, 8.583, 20.96], [3.171, 4.235, 18.432], [2.259, 3.194, 24.151], [6.999, 5.617, 18.128], [3.895, 9.492, 18.768], [0.786, 6.696, 22.764], [9.853, 8.66, 20.878], [0.784, 10.197, 22.764], [9.267, 2.752, 17.5], [2.255, 10.197, 24.154], [8.801, 8.446, 24.521], [9.855, 0.724, 18.417], [3.546, 7.951, 17.45], [3.55, 1.447, 24.526], [3.515, 3.193, 22.569], [8.546, 6.058, 16.845], [6.035, 6.697, 22.767], [1.114, 4.944, 24.577], [10.171, 8.447, 23.05], [4.926, 4.944, 23.054], [5.161, 4.162, 15.938], [9.884, 1.677, 15.877], [2.077, 8.076, 20.792], [8.757, 10.197, 22.563], [9.965, 1.465, 20.986], [7.131, 0.175, 19.986], [6.361, 8.445, 24.58], [4.279, 8.685, 15.374], [1.216, 9.773, 19.259], [1.108, 1.45, 24.579], [0.637, 2.846, 18.482], [1.15, 4.844, 18.617], [4.563, 6.817, 18.889], [3.554, 4.945, 24.522], [8.8, 1.441, 24.523], [4.928, 1.679, 20.928], [8.971, 2.698, 13.646], [10.428, 2.03, 10.221], [1.279, 0.98, 18.295], [2.676, 9.226, 14.616], [8.698, 4.158, 15.89], [7.509, 8.628, 10.602], [9.796, 6.818, 15.414], [6.023, 8.979, 19.506], [1.165, 4.838, 16.561], [5.984, 8.833, 17.398], [2.11, 4.806, 20.516], [2.834, 2.086, 12.393], [3.042, 0.597, 14.656], [9.742, 8.564, 14.769], [8.503, 9.674, 12.003], [6.659, 8.769, 15.643], [4.628, 5.418, 14.645], [1.928, 8.936, 16.31], [4.739, 3.929, 13.278], [8.434, 8.188, 13.47], [5.302, 3.276, 19.02], [7.245, 7.641, 20.054], [-0.117, 5.97, 20.155]]}, "run_times": ["melt and quench of 2 cells with the learned potential PET-MAD, 64 runs (168 atoms): 2,189 to 7,628 s each on 4 vCPUs (AMD EPYC, Intel Xeon).", "r²SCAN relaxation, 128 runs (168 atoms): 124 to 956 s each on 16 vCPUs (AMD EPYC, Intel Xeon).", "HSE06 single point, 3 runs (168 atoms): 392 to 545 s each on 16 vCPUs (AMD EPYC)."]}